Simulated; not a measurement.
{"formula": "RaBe3O4", "space_group": "P-62c", "property": "band gap", "method": {"name": "HSE06, without phonons or spin–orbit coupling, but for the values that name the coupling", "program": "dft", "known_error": "In our tests on four oxides of alkali or alkaline-earth metals to which it gave over 4 eV, HSE06 was 1.0 to 1.7 eV narrower than the measured band gap."}, "notes": ["The change that spin–orbit coupling makes to the gap is from HSE06 made self-consistent with it.", "In hindsight, the tests on four oxides probably overstate HSE06's error by about a fifth, since for Li₂O and CaO they set its indirect gap against a measured one that is probably direct. With its direct gaps for those two, HSE06 is about 0.8 to 1.35 eV too narrow.", "The remaining notes are on the crystal's structure and ground state.", "Nearly all the compounds of Ra from which the hull is built are copies of like elements' compounds, so a missing competing phase is likelier than usual."], "structure": {"cell": {"a": 4.69, "c": 9.409}, "sites": [["Ra", "2c", "1/3", "2/3", 0.25], ["Be", "2a", 0, 0, 0], ["Be", "4f", "1/3", "2/3", 0.5704], ["O", "2d", "2/3", "1/3", 0.25], ["O", "6g", 0.332, 0, 0]], "relaxed_in": "r²SCAN", "starting_structure": "a guess, made by putting other elements into another crystal's structure, with its cell estimated from like compounds, by learned potentials and a fit to DFT's volumes"}, "values": {"band_gap_eV": 5.25, "gap_type": "indirect", "valence_top_at": "K", "conduction_bottom_at": "Γ", "least_direct_gap_eV": 5.59, "least_direct_gap_at": "Γ", "band_gap_with_spin_orbit_eV": 5.08, "least_direct_gap_with_spin_orbit_eV": 5.45}, "ground_state": {"method": "r²SCAN", "program": "dft", "energy_above_hull_meV_per_atom": 10, "band_gap_eV": 4.22, "band_gap_with_spin_orbit_eV": 4.09, "magnetic_order": "none"}, "run_times": {"this_property": ["HSE06 single point with band energies, 2 runs (16 atoms, 32 k-points): 21 s (bands at 2 k-points) and 22 s (bands at 1 k-point) on 16 vCPUs (Intel Xeon).", "HSE06+SOC single point with band energies (16 atoms, 32 k-points, bands at 1 k-point): 2.1 min on 32 vCPUs (AMD EPYC).", "Together these used 78 vCPU-minutes."]}}